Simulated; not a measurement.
{"formula": "Cs6GaSb3", "space_group": "P2_1/m", "property": "orbital make-up of the electronic states", "method": {"name": "r²SCAN+rVV10, with Löwdin's projections of the states", "program": "our DFT code", "known_error": "In our tests on 61 crystals, our DFT code and VASP agreed within 0.05 eV on a centre and 1 point on a share nine times in ten, but another choice of orbitals often changes a share by 10 to 60% of itself, and typically moves a centre by 0.1 eV, or by 0.3 for an early metal's d and 0.7 for a metal's p."}, "notes": ["Our DFT code projects the states on free atoms' orbitals, made orthogonal by Löwdin's method, and our own script averages over energy, so counts and shares are approximate.", "A shell's centre is the mean energy of the middle 80% of its filled states, over all its element's atoms, and its marks are the means around their 10% and 90% points. Its count includes its share of the bonds, so a formally empty shell has one too.", "Energies are from the valence-band top, and states are counted down to −17 eV. A shell may have gaps between its marks, so its centre is a mean and needn't be a level. Weight in a distant band can pull a mark far out, and the centre too.", "The shares of the highest filled and the lowest empty state are means over any states that are degenerate with them. Those within 0.3 eV can differ, since a flatter band nearby can outweigh that state.", "The empty d shell of Cs isn't projected on, so the other atoms' shares take in part of that weight.", "These states are calculated without spin–orbit coupling, which would split Cs 5p and Sb 5p.", "The remaining notes are on the crystal's structure and ground state.", "Without spin–orbit coupling, a narrow gap in r²SCAN+rVV10 of a compound of Sb, Te, Hg or Tl can be too wide as well as too narrow."], "caution": "Some of these results are doubtful; see the notes after them.", "structure": {"cell": {"a": 10.785, "b": 6.456, "c": 12.675, "beta": 101.21}, "sites": [["Cs", "2e", 0.0437, 0.25, 0.0789], ["Cs", "2e", 0.0522, 0.25, 0.4455], ["Cs", "2e", 0.3692, 0.25, 0.9811], ["Cs", "2e", 0.378, 0.25, 0.3253], ["Cs", "2e", 0.4018, 0.25, 0.6343], ["Cs", "2e", 0.7406, 0.25, 0.2162], ["Ga", "2e", 0.8249, 0.25, 0.7206], ["Sb", "2e", 0.0714, 0.25, 0.7675], ["Sb", "2e", 0.6901, 0.25, 0.876], ["Sb", "2e", 0.7127, 0.25, 0.5178]], "relaxed_in": "r²SCAN+rVV10", "starting_structure": "a measured one from the Crystallography Open Database"}, "values": {"filled_shells": {"Cs 5p": {"electrons_per_atom": 6.0, "centre_eV": -9.91, "lower_mark_eV": -10.6, "upper_mark_eV": -9.2}, "Ga 4s": {"electrons_per_atom": 1.2, "centre_eV": -6.17, "lower_mark_eV": -9.2, "upper_mark_eV": -4.5}, "Ga 4p": {"electrons_per_atom": 2.1, "centre_eV": null, "lower_mark_eV": null, "upper_mark_eV": -1.2}, "Sb 5s": {"electrons_per_atom": 1.7, "centre_eV": -7.91, "lower_mark_eV": -9.3, "upper_mark_eV": -5.6}, "Sb 5p": {"electrons_per_atom": 4.4, "centre_eV": -0.89, "lower_mark_eV": -2.9, "upper_mark_eV": -0.2}}, "shares_within_0.3_eV_of_the_valence_band_top_percent": {"Sb 5p": 88, "the rest": 11}, "shares_within_0.3_eV_of_the_conduction_band_bottom_percent": {"Ga 4p": 28, "Sb 5p": 15, "Ga 4s": 4, "Sb 5s": 3, "the rest": 50}, "shares_of_the_highest_filled_state_percent": {"Sb 5p": 89, "the rest": 11}, "shares_of_the_lowest_empty_state_percent": {"Sb 5s": 19, "Sb 5p": 9, "Ga 4s": 8, "the rest": 64}}, "ground_state": {"method": "r²SCAN+rVV10", "program": "our DFT code", "energy_above_hull_meV_per_atom": 0, "magnetic_order": "none"}, "notes_on_the_results": {"notes": ["Part of Ga 4p lies far down, among the s bands, which pull its lower mark down to −8.4 eV, and can pull its centre too, which comes out at −3.20 eV, so neither is given as a value.", "The highest energy at which Cs 5p holds most of the states is −9.03 eV, and the next band begins 0.05 eV above that.", "The rest of the states lies in shells that aren't named, such as most elements' outer s, or in no orbital, as between the atoms. At the conduction-band bottom it is so large that the named shells are a poor description. Most metals' empty p shells aren't projected on, so their neighbours' counts and shares take in part of that weight."]}, "run_times": {"this_property": ["Our DFT code, r²SCAN+rVV10 single point with density of states (20 atoms, 36 k-points, 270-point k-mesh for the density of states): 1.7 min on 16 vCPUs (AMD EPYC)."]}}